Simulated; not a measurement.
{"title": "On fluorinated monoclinic ZrO₂(-111), with 18.0 F per nm², one Zr atom takes 1 Br in exchange for the surface's halide", "sort": "ligand exchange", "process": "A model of a step in thermal atomic layer etching. Materials and reagents are varied systematically, so this pair needn't be a known or workable etch.", "surface": "fluorinated monoclinic ZrO₂(-111), with 18.0 F per nm². The reacting atom is one of the top Zr atoms, chosen for its bonds to F. As prepared it has 5 F and 3 O as neighbours, of which 1 F is terminal. But the starting surface here is a rebuilt form that a search found, 0.85 eV below the prepared one in r²SCAN+rVV10, in which the Zr atom has already come out onto the surface, 6.4 Å from its site, and has 6 F as neighbours. An O and an F have also traded sites 8 Å from that atom, which gives 0.2 eV of that gain.", "notation": "Each energy is that of its equation's right side less the left, so it's negative where energy is released. What isn't in square brackets is a gas.", "series": [{"series": "On fluorides and fluorinated surfaces, a metal atom takes 1 Br in exchange for the surface's halide", "what_changes": "the surface", "here": "fluorinated monoclinic ZrO₂(-111), with 18.0 F per nm²"}, {"series": "On fluorinated monoclinic ZrO₂(-111), with 18.0 F per nm², one Zr atom takes 1 of an anionic ligand in exchange for the surface's halide", "what_changes": "the ligand", "here": "Br"}, {"series": "On fluorinated monoclinic ZrO₂(-111), with 18.0 F per nm², one Zr atom takes one Br after another", "what_changes": "their number", "here": 1}], "method": {"slab": "The slab was cut from the bulk crystal, with 3 trilayers, of which the lowest is held. Some of the top layer's O were each exchanged for two F, at places that were sought with the learned potential PET-MAD and ranked in r²SCAN+rVV10. That layer is an oxyfluoride, with about a quarter of the F below the surface. Its back has the same ending, which is held too. For this record DFT relaxed all but the 48 held atoms of the slab's 132 (Zr₃₆O₄₈F₄₈), in a periodic cell of 11.97 by 12.18 Å at 114° (1.33 nm²) that is 30 Å high.", "dft": "Plane-wave PAW DFT in our DFT code, with a cutoff of 570 eV (around which the plane waves fade out), the Γ point alone, Gaussian smearing of 0.02 eV and a dipole correction. Each gas is one molecule in a box, at the same cutoff. Structures were converged on r²SCAN+rVV10's own forces, to 0.03 eV/Å unless a doubt says otherwise, by our optimiser, in which a learned potential only chooses the next point. Each energy is then a single point with a search for lower electronic states, magnetic ones included. The values in HSE06-D3(BJ), rev-vdW-DF2, RPBE and ωB97M-V are such single points on r²SCAN+rVV10's structures, and not those methods' own minima or saddles. RPBE has no dispersion term, so can put a state that dispersion binds, as it does a large adsorbed molecule, far too high.", "search": "Each changed surface was searched with the potential PET-MAD-S 1.6, learned from r²SCAN without spin, with D3(BJ) added, in 672 to 768 relaxations from random starts, short hot dynamics, ligands placed anew and hops of anions. Only forms in which every ligand is whole and bonded to the reacting atom, and no other metal atom has moved by over 1.6 Å, were counted. Those counts include a deeper search, from new starts and with more moves of anions, for the starting surface, the surface with 1 Br on its Zr atom and 1 F fewer and the surface without its Zr atom and 4 F. The prepared surface stays the start unless DFT puts another form over 0.1 eV lower. For the surface with 1 Br on its Zr atom and 1 F fewer, DFT also relaxed a form that was found from another start, or on the matching slab of Hf. A further search began from a form of the state before that DFT had relaxed. The vacancy was also searched without the limit on moves, which found nothing over 0.1 eV below the given form. More starts were then made from these states' forms and their relatives' (with other ligands, or more or fewer, on this slab or a like one), and most were first relaxed and ranked with a second learned potential. Such a start led DFT to the given form of [the starting surface] and [the surface without its Zr atom and 4 F]. This record's counts and times leave out that ranking, and the starts that weren't kept. Molecules' shapes and spins were searched with the learned potential OrbMol-v2. DFT relaxed the lowest one or few of each, and its own lowest is given. A lower form may exist."}, "known_errors": ["This sort missed our check against the temperatures at which chlorosilanes and TiCl₄ begin to etch fluoride powders, which tests only an order. Over 17 cases, the energy of an atom's whole removal from one flat face in r²SCAN+rVV10 put 28 of 38 like pairs (74%) in the measured order, where the mark was 75% and chance gives 50%. Those cases rest on seven slabs, and no other ligand or sort of surface was tested.", "A search with twice the effort and another seed led DFT to a form of one of the changed surfaces over 0.1 eV lower in 11 of 46 repeated cases (by up to 1.33 eV). Those repeats were made without any deeper search. On halides, slabs with 1.5 to 2.1 times the atoms changed 12 cases' energies by 0.076 eV on average (2.1% of their mean size), and by at most 0.22. VASP, on the same structures and where it found the same total moments, changed 26 cases' energies by 0.035 eV on average (1.3% of their mean size), and by at most 0.18. A finer k-mesh changed 24 cases' energies by 0.007 eV on average (0.2% of their mean size), and by at most 0.08.", "With two or more ligands on the atom, one search alone can miss a far lower form. ", "Molecules and crystals passed our check of the changes between like cases, against measured or tabulated enthalpies, which include the vibrations that these energies lack. r²SCAN+rVV10's mean errors, with their shares of the enthalpies' mean size, were 0.17 eV (5%) for 19 sublimations of halides, 0.10 eV (9%) for 13 gaseous dimers and adducts, 0.31 eV (33%) for 9 gas reactions that each exchange two to four F for Cl (half of it from InF₃ alone) and 0.33 eV (35%) for 4 reactions that form gaseous acetylacetonates. In the first two groups its values mostly lie above the enthalpies. On r²SCAN+rVV10's structures the four shares were 4, 8, 50 and 52% in HSE06-D3(BJ); 11, 10, 39 and 46% in rev-vdW-DF2; 43, 42, 41 and 53% in RPBE; 4, 5, 35 and 24% in ωB97M-V.", "Energies are electronic ones, extrapolated to no smearing, with no zero-point, thermal or entropy terms and no spin–orbit coupling. They hold for this slab and coverage, and the slab's size wasn't varied for this case.", "These are differences between minima. No barrier was calculated, nor any decomposition of the ligands, and each gas is the one written molecule, though some would condense or form larger ones."], "values": [{"quantity": "energy to take up the last ligand from its acid", "definition": "[the starting surface] + HBr → [the surface with 1 Br on its Zr atom and 1 F fewer] + HF", "eV": {"r²SCAN+rVV10": 0.21, "HSE06-D3(BJ)": 0.1, "rev-vdW-DF2": 0.26, "RPBE": 0.35, "ωB97M-V": 0.23}, "agreement": "The 4 methods with dispersion agree on the sign, and span 0.16 eV, or 76% of r²SCAN+rVV10's value. RPBE, without dispersion, has the same sign as r²SCAN+rVV10."}, {"quantity": "energy for the atom to leave with its ligands", "definition": "[the surface with 1 Br on its Zr atom and 1 F fewer] → [the surface without its Zr atom and 4 F] + ZrF₃Br", "eV": {"r²SCAN+rVV10": 2.62, "HSE06-D3(BJ)": 2.48, "rev-vdW-DF2": 2.06, "RPBE": 0.77, "ωB97M-V": 2.69}, "agreement": "The 4 methods with dispersion agree on the sign, and span 0.63 eV, or 24% of r²SCAN+rVV10's value. RPBE, without dispersion, has the same sign as r²SCAN+rVV10."}, {"quantity": "energy for the atom to leave as its plain halide", "definition": "[the starting surface] → [the surface without its Zr atom and 4 F] + ZrF₄", "eV": {"r²SCAN+rVV10": 2.66, "HSE06-D3(BJ)": 2.46, "rev-vdW-DF2": 2.09, "RPBE": 0.89, "ωB97M-V": 2.71}, "agreement": "The 4 methods with dispersion agree on the sign, and span 0.62 eV, or 23% of r²SCAN+rVV10's value. RPBE, without dispersion, has the same sign as r²SCAN+rVV10."}, {"quantity": "energy of the whole removal from this site", "definition": "[the starting surface] + HBr → [the surface without its Zr atom and 4 F] + ZrF₃Br + HF", "eV": {"r²SCAN+rVV10": 2.84, "HSE06-D3(BJ)": 2.59, "rev-vdW-DF2": 2.33, "RPBE": 1.12, "ωB97M-V": 2.92}, "agreement": "The 4 methods with dispersion agree on the sign, and span 0.59 eV, or 21% of r²SCAN+rVV10's value. RPBE, without dispersion, has the same sign as r²SCAN+rVV10."}, {"quantity": "energy to take up the last ligand from another reagent", "definition": "[the starting surface] + SiBr₄ → [the surface with 1 Br on its Zr atom and 1 F fewer] + SiFBr₃", "eV": {"r²SCAN+rVV10": -0.34, "HSE06-D3(BJ)": -0.3, "rev-vdW-DF2": -0.22, "RPBE": -0.11, "ωB97M-V": -0.31}, "agreement": "The 4 methods with dispersion agree on the sign, and span 0.12 eV, or 35% of r²SCAN+rVV10's value. RPBE, without dispersion, has the same sign as r²SCAN+rVV10."}, {"quantity": "energy of the whole removal from this site by that reagent", "definition": "[the starting surface] + SiBr₄ → [the surface without its Zr atom and 4 F] + ZrF₃Br + SiFBr₃", "eV": {"r²SCAN+rVV10": 2.29, "HSE06-D3(BJ)": 2.18, "rev-vdW-DF2": 1.85, "RPBE": 0.66, "ωB97M-V": 2.38}, "agreement": "The 4 methods with dispersion agree on the sign, and span 0.53 eV, or 23% of r²SCAN+rVV10's value. RPBE, without dispersion, has the same sign as r²SCAN+rVV10."}], "states": {"about": "All of these are r²SCAN+rVV10's, unless a key names another method. An atom's number is its place in the cell, and a bonded neighbour is any atom within about 1.3 times the sum of the covalent radii. A slab's gap and edges are those of the whole thin slab at its k-points, surface states and underside included, so they aren't the material's own. Where a molecule has no bound empty level, its LUMO is a state of its box. The dipole is the whole cell's, and is positive where its positive end is on top. Numbers differ from state to state. Positions are those of the reacting atom, its ligands and their bonded neighbours, or of the atoms around a vacancy, with the vacuum along +z.", "each": [{"state": "the starting surface", "formula": "Zr₃₆O₄₈F₄₈", "other_starts_relaxed_by_dft_lie_higher_by_eV": [0.19, 0.33, 0.33, 0.37, 0.37, 0.43, 0.43, 0.85], "bonded_neighbours_Å": {"Zr112": "F128 1.89, F131 1.89, F95 1.90, F124 2.22, F130 2.22, F127 2.24"}, "bonds_that_tie_it_to_the_surface_Å": {"Zr112": [2.22, 2.22, 2.24]}, "bader_charges_e": {"Zr112": 2.82}, "gap_eV": {"r²SCAN+rVV10": 4.6, "HSE06-D3(BJ)": 5.74}, "band_edges_from_the_vacuum_eV": {"r²SCAN+rVV10": {"highest_filled": -9.79, "lowest_empty": -5.18}, "HSE06-D3(BJ)": {"highest_filled": -10.65, "lowest_empty": -4.91}}, "dipole_e_Å": -0.2, "positions_Å": "F95 0.27 -3.77 18.82; Zr112 -0.48 -2.16 18.16; F124 -1.20 -0.70 16.65; F127 0.88 -2.41 16.40; F128 -1.99 -1.82 19.26; F130 -1.85 -3.40 16.92; F131 0.73 -0.84 18.77"}, {"state": "the surface with 1 Br on its Zr atom and 1 F fewer", "formula": "Zr₃₆O₄₈BrF₄₇", "other_starts_relaxed_by_dft_lie_higher_by_eV": [0.19, 0.2, 0.36, 0.36, 0.38, 1.07, 1.24, 1.31, 1.42], "bonded_neighbours_Å": {"Zr112": "F120 1.88, F100 1.89, F129 2.21, F116 2.22, F121 2.23, Br132 2.51"}, "bonds_that_tie_it_to_the_surface_Å": {"Zr112": [2.21, 2.22, 2.23]}, "ligands'_bonds_to_metal_atoms_Å": ["Br: Br132–Zr112 2.51"], "rise_from_its_starting_place_Å": 0.0, "bader_charges_e": {"Zr112": 2.71, "Br132": -0.59}, "gap_eV": {"r²SCAN+rVV10": 2.96, "HSE06-D3(BJ)": 3.8}, "band_edges_from_the_vacuum_eV": {"r²SCAN+rVV10": {"highest_filled": -8.18, "lowest_empty": -5.22}, "HSE06-D3(BJ)": {"highest_filled": -8.74, "lowest_empty": -4.94}}, "dipole_e_Å": -0.23, "positions_Å": "F100 0.69 -0.78 18.71; Zr112 -0.47 -2.16 18.16; F116 -1.20 -0.71 16.64; F120 -1.98 -1.80 19.23; F121 0.87 -2.40 16.39; F129 -1.83 -3.38 16.92; Br132 0.56 -4.20 19.19"}, {"state": "HBr", "formula": "HBr", "bonded_neighbours_Å": {"H1": "Br2 1.42"}, "bader_charges_e": {"H1": 0.13, "Br2": -0.13}}, {"state": "HF", "formula": "HF", "bonded_neighbours_Å": {"H1": "F2 0.92"}, "bader_charges_e": {"H1": 0.72, "F2": -0.72}}, {"state": "the surface without its Zr atom and 4 F", "formula": "Zr₃₅O₄₈F₄₄", "other_starts_relaxed_by_dft_lie_higher_by_eV": [0.06, 0.09, 0.1, 0.12, 0.15, 1.17, 1.21, 1.3, 1.33, 1.37], "bonded_neighbours_Å": {"F123": "Zr105 1.89", "F126": "Zr111 1.89", "F121": "Zr102 1.89", "Zr105": "F123 1.89, F99 2.23, O92 2.12, O109 2.15, O89 2.19, O86 2.23, O79 2.25", "F124": "Zr106 1.90", "Zr112": "F127 1.88, F117 2.12, F100 2.24, F114 2.41, O85 2.06, O109 2.15, O89 2.16", "Zr106": "F124 1.90, F119 2.19, O88 2.11, O108 2.13, O85 2.16, O91 2.25, O80 2.30"}, "gap_eV": {"r²SCAN+rVV10": 4.55, "HSE06-D3(BJ)": 5.69}, "dipole_e_Å": 0.01, "positions_Å": "Zr105 8.45 9.46 14.56; Zr106 14.61 13.20 14.60; Zr112 11.37 10.92 15.24; F121 5.50 10.90 16.69; F123 8.24 9.57 16.44; F124 14.81 12.93 16.47; F126 4.81 7.33 17.01"}, {"state": "ZrF₃Br", "formula": "ZrBrF₃", "bonded_neighbours_Å": {"Zr1": "F2 1.89, F3 1.89, F4 1.89, Br5 2.50"}, "bader_charges_e": {"Zr1": 2.63, "F2": -0.68, "F3": -0.68, "F4": -0.68, "Br5": -0.6}, "homo_lumo_gap_eV": {"r²SCAN+rVV10": 5.69, "HSE06-D3(BJ)": 6.57}, "positions_Å": "Zr1 8.20 8.30 8.04; F2 8.32 9.48 6.56; F3 8.08 6.53 7.40; F4 9.78 8.47 9.07; Br5 6.20 8.85 9.43"}, {"state": "ZrF₄", "formula": "ZrF₄", "bonded_neighbours_Å": {"Zr1": "F5 1.90, F3 1.90, F2 1.90, F4 1.90"}, "bader_charges_e": {"Zr1": 2.75, "F5": -0.69}}, {"state": "SiBr₄", "formula": "SiBr₄", "bonded_neighbours_Å": {"Si1": "Br4 2.19, Br3 2.19, Br5 2.19, Br2 2.19"}, "bader_charges_e": {"Si1": 2.72, "Br5": -0.68}}, {"state": "SiFBr₃", "formula": "SiBr₃F", "bonded_neighbours_Å": {"Si1": "F2 1.58, Br3 2.18, Br4 2.18, Br5 2.18"}, "bader_charges_e": {"Si1": 2.94, "F2": -0.86, "Br5": -0.69}}]}, "run_times": ["r²SCAN+rVV10 relaxation in our DFT code, with the learned potential PET-MAD choosing the steps, 40 runs (127 to 132 atoms): 41 to 386 s each on 16 vCPUs (AMD EPYC, AMD EPYC 9755, Intel Xeon).", "r²SCAN+rVV10 single point in our DFT code, with a search for lower electronic states, 40 runs (127 to 132 atoms): 79 to 423 s each on 16 vCPUs (AMD EPYC, AMD EPYC 9755, Intel Xeon).", "search for low forms with the learned potential PET-MAD and D3(BJ), 9 runs (127 to 132 atoms): 1,053 to 6,022 s each on 16 vCPUs (AMD EPYC, Intel Xeon).", "search for low forms with the learned potential PET-MAD and D3(BJ), 2 runs (132 atoms): 2,909 to 4,368 s each on 32 vCPUs (AMD EPYC, Intel Xeon).", "rev-vdW-DF2 single point in our DFT code, with a search for lower electronic states, 4 runs (127 to 132 atoms): 57 to 159 s each on 16 vCPUs (AMD EPYC, AMD EPYC 9755).", "RPBE single point in our DFT code, with a search for lower electronic states, 4 runs (127 to 132 atoms): 51 to 87 s each on 16 vCPUs (AMD EPYC, AMD EPYC 9755).", "HSE06-D3(BJ) single point in our DFT code, with a search for lower electronic states, 4 runs (127 to 132 atoms): 18 to 21 s each on one H100.", "ωB97M-V single point in our DFT code, with a search for lower electronic states, 4 runs (127 to 132 atoms): 41 to 52 s each on one H100.", "search for a molecule's low forms with the learned potential OrbMol-v2, 6 runs (2 to 5 atoms): 9 to 17 s each on 8 vCPUs (AMD EPYC, Intel Xeon).", "r²SCAN+rVV10 relaxation of a molecule in our DFT code, with the learned potential OrbMol-v2 choosing the steps, 6 runs (2 to 5 atoms): 12 to 18 s each on 16 vCPUs (AMD EPYC).", "r²SCAN+rVV10 single point of a molecule in our DFT code, with a search for lower electronic states, 6 runs (2 to 5 atoms): 32 to 153 s each on 8 vCPUs (AMD EPYC, Intel Xeon).", "rev-vdW-DF2 single point of a molecule in our DFT code, with a search for lower electronic states, 6 runs (2 to 5 atoms): 18 to 61 s each on 8 vCPUs (AMD EPYC, Intel Xeon).", "RPBE single point of a molecule in our DFT code, with a search for lower electronic states, 6 runs (2 to 5 atoms): 9 to 30 s each on 8 vCPUs (AMD EPYC, Intel Xeon).", "HSE06-D3(BJ) single point of a molecule in our DFT code, with a search for lower electronic states, 2 runs (2 atoms): 19 to 21 s each on 8 vCPUs (AMD EPYC).", "ωB97M-V single point of a molecule in our DFT code, with a search for lower electronic states, 2 runs (2 atoms): 59 to 66 s each on 8 vCPUs (AMD EPYC).", "HSE06-D3(BJ) single point of a molecule in our DFT code, with a search for lower electronic states (5 atoms): 44 s on 16 vCPUs (Intel Xeon).", "ωB97M-V single point of a molecule in our DFT code, with a search for lower electronic states (5 atoms): 124 s on 16 vCPUs (Intel Xeon).", "HSE06-D3(BJ) single point of a molecule in our DFT code, with a search for lower electronic states, 3 runs (5 atoms): 11 to 12 s each on one H200.", "ωB97M-V single point of a molecule in our DFT code, with a search for lower electronic states, 2 runs (5 atoms): 14 to 17 s each on one H200.", "ωB97M-V single point of a molecule in our DFT code, with a search for lower electronic states (5 atoms): 17 s on one H100."]}